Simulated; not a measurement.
{"formula": "MgZn4Se5", "space_group": "P3m1", "property": "effective masses", "method": {"name": "r²SCAN without spin–orbit coupling or phonons, as the bare bands' conductivity masses, averaged over each edge's carriers at 300 K", "program": "The DFT code and BoltzTraP2 26.3.1", "known_error": "In our tests against HSE06 with spin–orbit coupling, r²SCAN's mean masses were 8% off for the electrons of 12 semiconductors and 13% off for the holes of nine, which were mostly too light."}, "notes": ["A carrier's mass is the harmonic mean over directions.", "The distance to the next band is the least at one k-point, among the states within 0.1 eV of the edge.", "Spin–orbit coupling splits a degenerate valence top, and can make the holes' density-of-states mass lighter.", "Values are capped at 50 mₑ. A heavier mass is only rough, and the interpolation's noise can make it far too light.", "The remaining notes are on the crystal's structure and ground state.", "The gap in r²SCAN is typically 20 to 30% too narrow, by our tests."], "values": {"electron_mass_mₑ": 0.15, "electron_masses_by_direction_mₑ": {"in the ab plane": 0.15, "along c": 0.16}, "electron_density_of_states_mass_mₑ": 0.15, "effective_density_of_conduction_states_at_300_K_per_cm3": 1.4e+18, "conduction_bottom_at": "Γ", "distance_to_the_next_conduction_band_eV": 0.26, "hole_mass_mₑ": 1.2, "hole_masses_by_direction_mₑ": {"in the ab plane": 0.83, "along c": "over 50"}, "hole_density_of_states_mass_mₑ": 1.6, "effective_density_of_valence_states_at_300_K_per_cm3": 5.2e+19, "valence_top_at": "Γ", "distance_to_the_next_valence_band_eV": 0.0}, "structure": {"cell": {"a": 4.038, "c": 33.209}, "sites": [["Mg", "1a", 0, 0, 0], ["Mg", "1a", 0, 0, 0.2048], ["Zn", "1a", 0, 0, 0.4056], ["Zn", "1a", 0, 0, 0.6024], ["Zn", "1a", 0, 0, 0.7992], ["Zn", "1b", "1/3", "2/3", 0.1023], ["Zn", "1b", "1/3", "2/3", 0.3073], ["Zn", "1b", "1/3", "2/3", 0.504], ["Zn", "1b", "1/3", "2/3", 0.7008], ["Zn", "1b", "1/3", "2/3", 0.8974], ["Se", "1a", 0, 0, 0.127], ["Se", "1a", 0, 0, 0.3315], ["Se", "1a", 0, 0, 0.5283], ["Se", "1a", 0, 0, 0.7251], ["Se", "1a", 0, 0, 0.9222], ["Se", "1b", "1/3", "2/3", 0.0285], ["Se", "1b", "1/3", "2/3", 0.2334], ["Se", "1b", "1/3", "2/3", 0.4299], ["Se", "1b", "1/3", "2/3", 0.6267], ["Se", "1b", "1/3", "2/3", 0.8234]], "relaxed_in": "r²SCAN", "starting_structure": "a calculated one from the Alexandria database"}, "ground_state": {"method": "r²SCAN", "program": "dft", "energy_above_hull_meV_per_atom": 14, "magnetic_order": "none"}, "notes_on_the_results": {"notes": ["Holes, whose edge lies at Γ: 0.83 mₑ in the ab plane and 140 along c, with a harmonic mean of 1.24. Their density-of-states mass, with all bands and valleys, is 1.62 mₑ. Two bands meet at the edge."]}, "run_times": {"this_property": ["r²SCAN single point with band energies, 6 runs (20 atoms, 36 k-points): from 38 s (bands at 37 k-points) to 4.7 min (bands at 320 k-points) on 16 vCPUs (Intel Xeon), summing to 13 min.", "r²SCAN single point with band energies (20 atoms, 36 k-points, bands at 1 k-point): 19 s on 4 vCPUs (AMD EPYC).", "BoltzTraP2, band interpolation and Boltzmann transport (20 atoms, 13 bands, 152 irreducible k-points): 15 s on 4 vCPUs (AMD EPYC).", "Together these used 3.5 vCPU-hours."]}}